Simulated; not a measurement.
{"series": "PF2O* → PF2* + O*, on the clean faces of conductors", "what_changes": "the face", "about": "These values are gathered from the members' own records, and the series may have further members that aren't given here. A pair of members is compared in the methods that have both. The methods disagree on it if two put it in opposite orders, each by more than any stated margin, and it's otherwise too close to tell if one is within that margin. Signs are counted likewise. A percentage is null where the mean size is within the margin. Agreement between methods doesn't show that they're right.", "quantities": [{"quantity": "the reaction's energy, in eV", "methods_and_checks": ["Plane-wave PAW DFT. rev-vdW-DF2 made the structures and vibrations, from starts that learned potentials proposed, and r²SCAN+rVV10, optB88-vdW and RPBE are single points on those structures. optB88-vdW is close kin to rev-vdW-DF2, so their agreement shows little, and RPBE has no dispersion, so it binds large fragments too weakly. A star marks what is adsorbed. Each fragment is alone in its cell on a clean face, where a film that grows is crowded and rough. Energies are electronic, with no zero-point energy unless they say so. Against 9 binding energies of H, O and small molecules on Ru, Rh and Ir, derived from measurements, the mean absolute error was 0.33 eV (29% of the mean size) in rev-vdW-DF2, 0.49 (43%) in r²SCAN+rVV10, 0.33 (29%) in optB88-vdW and 0.29 (25%) in RPBE. In rev-vdW-DF2, all of them were too strong. RPBE's error is mostly that of NH₃ and two alkanes, which it binds too weakly or not at all. In rev-vdW-DF2, 7 differences between them of over 0.2 eV (0.61 on average) were 25% off, and 100% had the right sign. So rev-vdW-DF2 missed our pass mark (0.2 eV and 25%, with differences under 50% off and 85% right in sign). Trends between faces are barely tested. No measured case had a halogen, a precursor or a large ligand, or was on Mo or a compound."], "members": [{"member": "Co(0001)", "rev-vdW-DF2": 0.12, "r²SCAN+rVV10": 0.42, "optB88-vdW": 0.15, "RPBE": 0.24}, {"member": "Ir(111)", "rev-vdW-DF2": 0.44, "r²SCAN+rVV10": 0.48, "optB88-vdW": 0.51, "RPBE": 0.54}, {"member": "Mo(110)", "rev-vdW-DF2": -0.83, "r²SCAN+rVV10": -0.84, "optB88-vdW": -0.81, "RPBE": -0.83}, {"member": "Pt(111)", "rev-vdW-DF2": 0.78, "r²SCAN+rVV10": 0.73, "optB88-vdW": 0.86, "RPBE": 0.97}, {"member": "Rh(100)", "rev-vdW-DF2": 0.34, "r²SCAN+rVV10": 0.38, "optB88-vdW": 0.42, "RPBE": 0.42}, {"member": "Rh(111)", "rev-vdW-DF2": 0.24, "r²SCAN+rVV10": 0.28, "optB88-vdW": 0.3, "RPBE": 0.36}, {"member": "Rh(211)", "rev-vdW-DF2": 0.32, "r²SCAN+rVV10": 0.5, "optB88-vdW": 0.35, "RPBE": 0.03}, {"member": "Ru(0001)", "rev-vdW-DF2": -0.31, "r²SCAN+rVV10": -0.29, "optB88-vdW": -0.27, "RPBE": -0.23}], "agreement": {"margin": 0.05, "all methods but RPBE": {"on_each_member's_sign": {"agree": 8, "disagree": 0}, "on_each_pair's_order": {"agree": 23, "disagree": 2, "too_close_to_tell": 3}}, "all methods": {"on_each_member's_sign": {"agree": 7, "disagree": 0, "too_close_to_tell": 1}, "on_each_pair's_order": {"agree": 22, "disagree": 4, "too_close_to_tell": 2}}, "r²SCAN+rVV10 against rev-vdW-DF2": {"on_each_member's_sign": {"agree": 8, "disagree": 0}, "on_each_pair's_order": {"agree": 24, "disagree": 1, "too_close_to_tell": 3}, "mean_difference": 0.07, "mean_absolute_difference_as_percent_of_the_mean_size": 20.1, "mean_absolute_difference_in_changes_between_members_as_percent_of_their_mean_size": 22.0}, "optB88-vdW against rev-vdW-DF2": {"on_each_member's_sign": {"agree": 8, "disagree": 0}, "on_each_pair's_order": {"agree": 26, "disagree": 0, "too_close_to_tell": 2}, "mean_difference": 0.0512, "mean_absolute_difference_as_percent_of_the_mean_size": 12.1, "mean_absolute_difference_in_changes_between_members_as_percent_of_their_mean_size": 5.1}, "RPBE against rev-vdW-DF2": {"on_each_member's_sign": {"agree": 7, "disagree": 0, "too_close_to_tell": 1}, "on_each_pair's_order": {"agree": 25, "disagree": 2, "too_close_to_tell": 1}, "mean_difference": 0.05, "mean_absolute_difference_as_percent_of_the_mean_size": 29.0, "mean_absolute_difference_in_changes_between_members_as_percent_of_their_mean_size": 26.0}}}, {"quantity": "the barrier, as the rise from the reactants to the highest of them, the top and the products, in eV", "methods_and_checks": ["Plane-wave PAW DFT. rev-vdW-DF2 made the structures and vibrations, from starts that learned potentials proposed, and r²SCAN+rVV10, optB88-vdW and RPBE are single points on those structures. optB88-vdW is close kin to rev-vdW-DF2, so their agreement shows little, and RPBE has no dispersion, so it binds large fragments too weakly. A star marks what is adsorbed. Each fragment is alone in its cell on a clean face, where a film that grows is crowded and rough. Energies are electronic, with no zero-point energy unless they say so. Against 15 barriers of small molecules on Ru, Rh, Ir and NiAl, derived from measurements (three are those of functionals that match molecular beams, one of them RPBE), the mean absolute error was 0.41 eV (46% of the mean size) in rev-vdW-DF2, 0.50 (55%) in r²SCAN+rVV10, 0.35 (39%) in optB88-vdW and 0.16 (18%) in RPBE. On average rev-vdW-DF2 put the 7 from the gas 0.56 eV (77%) too low, the 5 splittings on the surface 0.29 eV (31%) too low and the 3 recombinations 0.28 eV (22%) too high. In rev-vdW-DF2, 29 differences between them of over 0.2 eV (0.87 on average) were 58% off, and 86% had the right sign. So rev-vdW-DF2 missed our pass mark (0.2 eV and 25%, with differences under 50% off and 85% right in sign). RPBE met it. Trends between faces are barely tested. No measured case had a halogen, a precursor or a large ligand, or was on Mo or a silicide."], "members": [{"member": "Co(0001)", "rev-vdW-DF2": 1.06, "r²SCAN+rVV10": 1.26, "optB88-vdW": 1.12, "RPBE": 1.22}, {"member": "Ir(111)", "rev-vdW-DF2": 1.79, "r²SCAN+rVV10": 1.92, "optB88-vdW": 1.87, "RPBE": 1.95}, {"member": "Mo(110)", "rev-vdW-DF2": 0.52, "r²SCAN+rVV10": 0.61, "optB88-vdW": 0.55, "RPBE": 0.62}, {"member": "Pt(111)", "rev-vdW-DF2": 2.05, "r²SCAN+rVV10": 2.19, "optB88-vdW": 2.11, "RPBE": 2.23}, {"member": "Rh(100)", "rev-vdW-DF2": 1.23, "r²SCAN+rVV10": 1.41, "optB88-vdW": 1.25, "RPBE": 1.31}, {"member": "Rh(111)", "rev-vdW-DF2": 1.41, "r²SCAN+rVV10": 1.52, "optB88-vdW": 1.49, "RPBE": 1.6}, {"member": "Rh(211)", "rev-vdW-DF2": 0.87, "r²SCAN+rVV10": 0.95, "optB88-vdW": 0.95, "RPBE": 0.96}, {"member": "Ru(0001)", "rev-vdW-DF2": 1.11, "r²SCAN+rVV10": 1.25, "optB88-vdW": 1.16, "RPBE": 1.21}], "agreement": {"margin": 0.05, "all methods but RPBE": {"on_each_member's_sign": {"agree": 8, "disagree": 0}, "on_each_pair's_order": {"agree": 27, "disagree": 0, "too_close_to_tell": 1}}, "all methods": {"on_each_member's_sign": {"agree": 8, "disagree": 0}, "on_each_pair's_order": {"agree": 27, "disagree": 0, "too_close_to_tell": 1}}, "r²SCAN+rVV10 against rev-vdW-DF2": {"on_each_member's_sign": {"agree": 8, "disagree": 0}, "on_each_pair's_order": {"agree": 27, "disagree": 0, "too_close_to_tell": 1}, "mean_difference": 0.134, "mean_absolute_difference_as_percent_of_the_mean_size": 10.7, "mean_absolute_difference_in_changes_between_members_as_percent_of_their_mean_size": 8.4}, "optB88-vdW against rev-vdW-DF2": {"on_each_member's_sign": {"agree": 8, "disagree": 0}, "on_each_pair's_order": {"agree": 27, "disagree": 0, "too_close_to_tell": 1}, "mean_difference": 0.0575, "mean_absolute_difference_as_percent_of_the_mean_size": 4.6, "mean_absolute_difference_in_changes_between_members_as_percent_of_their_mean_size": 4.6}, "RPBE against rev-vdW-DF2": {"on_each_member's_sign": {"agree": 8, "disagree": 0}, "on_each_pair's_order": {"agree": 27, "disagree": 0, "too_close_to_tell": 1}, "mean_difference": 0.133, "mean_absolute_difference_as_percent_of_the_mean_size": 10.6, "mean_absolute_difference_in_changes_between_members_as_percent_of_their_mean_size": 8.9}}}]}